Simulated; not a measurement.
{"formula": "La3Ni3Zn", "space_group": "Cmcm", "property": "dilute substitutional solute", "of": {"solute": "In"}, "method": {"name": "r²SCAN supercell, relaxed in a fixed cell and corrected for its strain", "program": "dft", "known_error": "In pure non-magnetic metals, plain r²SCAN missed 22 measured heats of solution by 0.13 eV on average and up to 0.5, 32 changes of volume by 0.6 Å³ and up to 3.8, with transition metals' the worst, and 18 bindings with a vacancy by 0.07 eV and up to 0.2, and all three heats at saturation were 0.3 to 0.7 eV too high; no compound was checked."}, "notes": ["One atom of In took the place of one of Zn or Ni or La in a supercell of 70 atoms that repeats every 10.1 Å, and the atoms were relaxed in the fixed cell. Each of five unlike sites was calculated.", "An element's sites are numbered in the order in which the structure lists them."], "structure": {"cell": {"a": 4.284, "b": 10.061, "c": 13.655}, "sites": [["La", "4c", 0, 0.0067, 0.25], ["La", "8f", 0, 0.2877, 0.1043], ["Ni", "4c", 0, 0.7034, 0.25], ["Ni", "8f", 0, 0.4286, 0.5829], ["Zn", "4a", 0, 0, 0]], "relaxed_in": "r²SCAN", "starting_structure": "a calculated one from the Materials Project"}, "values": {"replaces": "Zn", "heat_of_solution_from_its_element_eV": -0.84, "chemical_potential_of_the_replaced_atom_for_that_heat_from_its_element_eV": -0.55, "heat_of_solution_at_saturation_eV": 0.8, "change_of_volume_Å3_per_solute_atom": 10.2}, "ground_state": {"method": "r²SCAN", "program": "dft", "energy_above_hull_meV_per_atom": 0, "magnetic_order": "none"}, "notes_on_the_results": {"notes": ["Its heat of solution on Zn is −0.84 eV, counted from tetragonal In (space group I4/mmm), so dissolving it gives off heat. That is for the growth of the host that favours the solute most, with a chemical potential, counted from the element at 0 K, of −0.55 eV for Zn, in equilibrium with solid LaNi from the Materials Project, solid La₁₁Ni₄Zn₉ from Alexandria and solid La₃Ni₄Zn₂ from OQMD. The heat would be −0.62 eV on Ni1, −0.36 eV on La1, −0.32 eV on La2 and −0.19 eV on Ni2, in the growth that favours each. At saturation the heat on Zn is 0.80 eV, with chemical potentials, counted from the elements at 0 K, of −1.64 eV for In and −0.55 eV for Zn, in equilibrium with solid LaNi from the Materials Project, solid La₁₁Ni₄Zn₉ from Alexandria, solid La₃Ni₄Zn₂ from OQMD and solid La₁₂Ni₆In (structure by analogy). That heat depends on how stable solid La₁₁Ni₄Zn₉, solid La₃Ni₄Zn₂ and solid La₁₂Ni₆In really are, for which only a predicted structure was used. The higher the heat at saturation, the less dissolves.", "With the In on Zn, relaxing moves the nearest atoms: 4 Ni by 0.17 Å outwards. The In stays on the site, and as nearest neighbours has 4 Ni at 2.69 Å. By the cell's stress and the host's bulk modulus, each atom of In would swell the crystal by 10.2 Å³, or 49% of a mean atom's volume. For the fixed cell's strain, 0.01 eV has been taken off its energy there. This state has no moments, and no run started with one on the solute.", "On Ni1 the In would change the volume by +19.8 Å³, and has 2 Ni at 2.68 Å and 7 La at 3.14 to 3.36 Å. On La1 it would change the volume by −8.8 Å³, and has 7 Ni at 2.78 to 3.23 Å, 6 La at 3.38 to 3.44 Å and 2 Zn at 3.50 Å. On La2 it would change the volume by −10.7 Å³, and has 6 Ni at 2.83 to 2.97 Å, 3 Zn at 3.14 to 3.50 Å and 3 La at 3.29 to 3.48 Å. On Ni2 it would change the volume by +19.2 Å³, and has 2 Ni at 2.68 to 2.93 Å, 2 Zn at 2.68 Å and 4 La at 3.21 Å.", "No site between the atoms was calculated. Each cell was relaxed again after the In had been pushed 0.3 Å off its place, so that no symmetry could hold it. That gained no more than 0.02 eV. A lower form may still have been missed. Zero-point motion and the entropy of vibrations are left out."]}, "run_times": {"this_property": ["Choice of a supercell: 4 s on 16 vCPUs (AMD EPYC).", "r²SCAN single point, 16 runs: from 95 s (14 atoms, 600 k-points) to 6.8 min (70 atoms, 120 k-points) on 16 vCPUs (AMD EPYC), summing to 65 min.", "r²SCAN relaxation in a fixed cell, 15 runs (70 atoms, 18 k-points): from 60 s (4 steps) to 3.8 min (5 steps) on 16 vCPUs (AMD EPYC), summing to 35 min.", "Together these used 27 vCPU-hours.", "Its runs, timed or not, include those on the perfect crystal, but not any shared ones behind its elements' energies and its competing phases."]}}